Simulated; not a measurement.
{"material": "CoZn13", "space_group": "C2/m (12)", "method": "Plane-wave PAW DFT in our DFT code, on a perfect, fully ordered crystal, which may really be disordered, or stable only at another pressure or temperature. The main method, r²SCAN, relaxed it at 0 K within its space group, and searched its primitive cell for a lower electronic or magnetic state. Its Fermi surface is in r²SCAN, PBEsol, LAK (the meta-GGA of Lebeda, Aschebrock and Kümmel) and HSE06, all from that structure and any moments, with no further search. Spin–orbit coupling is left out unless it's named. The interpolated bands were cut into sheets at a row of energies, for a thermal mean at 295 K, and Chambers's formula was summed over the electrons' semiclassical orbits on them, without magnetic breakdown. Except in any section on phonons, the scattering isn't calculated. Every state is assumed to have either the same mean free path λ or the same relaxation time, whose size then cancels from the weak-field Hall coefficient. In r²SCAN, PBEsol, LAK and HSE06 the sheets are the program's coarser ones, since the run with the usual ones failed. The Hall tensors for assumed scattering in r²SCAN, PBEsol, LAK and HSE06, at 295 K, and any bands' parts of them, come instead from further runs, in which our own code summed the weak-field limit of Chambers's formula over the sheets' triangles, with no orbits. Those sheets were cut at the usual accuracy, though in PBEsol, LAK and HSE06 without the program's optional refinement.", "definitions": "The Hall tensor R is that of E = (R B) × J, and is negative for electrons. Its mean is a third of its trace. The Hall density is 1/|eR|, from that mean, and counts the carriers only for a single round pocket. ρλ is the resistivity times an equal path, and its mean is that of the mean conductivity. The Hall mobility is the size of the mean R over the mean resistivity, so in an anisotropic metal it mixes directions. It's left out where the anisotropy is extreme, or puts it above the mobility for every choice of axes. The ballistic conductance is per area of the named plane. x lies along a, y in the plane of a and b, and z at right angles to both.", "tests": "Our tests, as shares of a Hall tensor's largest component (or of 0.5e-10 m³/C, if that is more), for assumed scattering: in the main method, finer meshes and sheets moved about 4,000 metals' tensors at 0 K by a median 0.3%, about one in 100 by over 10%, and the worst by 56%. Our own sum over the triangles stands in for the orbits where the usual sheets failed, where ρλ differs over tenfold between directions, or where the tensors at 0 and 295 K lie very far apart. In PBEsol, VASP with BoltzTraP2 repeated 131 cells of up to 8 atoms within a median 2.5% for equal paths and 5% for equal times, though a tenth were over about 20% off, and the worst 73%. The finer settings moved the mean transverse magnetoresistance at 100 T nm by a median 0.3% of itself and up to 20%, where it's over 0.001%. HSE06's k-mesh is twice as coarse as the others', and neither it nor the phonons' meshes were tested.", "lab_check": "Our Hall coefficients missed their lab check, which was fixed beforehand for equal paths. In 15 nonmagnetic compounds at room temperature, two of them silicides and none an aluminide, the main method's differed from the measured ones by a median 59%, with one sign wrong, and 5 of 14 elements' signs were wrong too. For equal times the compounds' differed by 57%, with no sign wrong. With the phonons' own scattering they differed by 39%, with no sign wrong, in the 14 that gave a value. Most of the measurements are of films or were read off figures, and three doubtful ones were left out. Other studies of three of our worst misses, which we looked for only afterwards, differ from those used by up to tenfold and lie nearer to ours, so these figures may overstate our errors up to twofold.", "doubts": ["Some of these results are doubtful; see the notes after them."], "with_the_phonons'_scattering": "Its phonons weren't calculated, so its stability is unchecked too.", "Hall_coefficient_at_295_K_for_assumed_scattering_1e-10_m3_C": {"r²SCAN": {"equal_mean_free_paths": {"xx": 1.06, "xz": -3.16, "yy": 0.183, "zx": -3.57, "zz": 4.04, "mean": 1.76}, "equal_relaxation_times": {"xx": 1.83, "xz": -1.82, "yy": 2.14, "zx": -2.0, "zz": 3.83, "mean": 2.6}}, "PBEsol": {"equal_mean_free_paths": {"xx": 0.996, "xz": -3.14, "yy": -0.257, "zx": -3.49, "zz": 3.61, "mean": 1.45}, "equal_relaxation_times": {"xx": 1.7, "xz": -1.82, "yy": 1.86, "zx": -1.98, "zz": 3.33, "mean": 2.3}}, "LAK": {"equal_mean_free_paths": {"xx": 1.43, "xz": -2.92, "yy": 1.41, "zx": -3.39, "zz": 5.23, "mean": 2.69}, "equal_relaxation_times": {"xx": 2.13, "xz": -1.76, "yy": 2.55, "zx": -2.0, "zz": 4.76, "mean": 3.15}}, "HSE06": {"equal_mean_free_paths": {"xx": 1.2, "xz": -3.04, "yy": 1.31, "zx": -3.58, "zz": 4.88, "mean": 2.46}, "equal_relaxation_times": {"xx": 1.71, "xz": -1.81, "yy": 1.93, "zx": -2.02, "zz": 4.01, "mean": 2.55}}}, "its_mean_for_equal_paths": {"sign": "All 4 methods with a value have it positive, though they share that assumption.", "range_across_methods_1e-10_m3_C": 1.24, "as_percent_of_their_mean_size": 59.0}, "from_that_mean": {"r²SCAN": {"sign": "as of holes", "Hall_density_1e22_per_cm3": 3.54, "Hall_density_per_atom": 0.489, "Hall_mobility_for_each_nm_of_path_cm2_V_s": 0.988}, "PBEsol": {"sign": "as of holes", "Hall_density_1e22_per_cm3": 4.3, "Hall_density_per_atom": 0.594, "Hall_mobility_for_each_nm_of_path_cm2_V_s": 0.853}, "LAK": {"sign": "as of holes", "Hall_density_1e22_per_cm3": 2.32, "Hall_density_per_atom": 0.32, "Hall_mobility_for_each_nm_of_path_cm2_V_s": 1.41}, "HSE06": {"sign": "as of holes", "Hall_density_1e22_per_cm3": 2.53, "Hall_density_per_atom": 0.35, "Hall_mobility_for_each_nm_of_path_cm2_V_s": 1.32}}, "by_band_in_r²SCAN_for_equal_paths": {"about": "The bands near the Fermi level, upwards in energy, but for those with next to no part. Two that a screw axis sticks together on a face of the zone count as one.", "bands": [{"percent_of_the_conductivity": 8.2, "part_of_the_mean_Hall_coefficient_1e-10_m3_C": 1.04}, {"percent_of_the_conductivity": 20.1, "part_of_the_mean_Hall_coefficient_1e-10_m3_C": 1.74}, {"percent_of_the_conductivity": 54.3, "part_of_the_mean_Hall_coefficient_1e-10_m3_C": 2.77}, {"percent_of_the_conductivity": 17.4, "part_of_the_mean_Hall_coefficient_1e-10_m3_C": -3.79}]}, "magnetoresistance": {"about": "The rise of the resistivity in a field, in % and to no finer than 0.001, for equal paths. It depends only on the field times the path. A mean is over fields and currents along x, y and z. These values have no lab check.", "transverse_mean": {"r²SCAN": {"100 T nm": 2.7, "1000 T nm": 52.0}, "PBEsol": {"100 T nm": 2.8, "1000 T nm": 54.0}, "LAK": {"100 T nm": 2.5, "1000 T nm": 48.0}, "HSE06": {"100 T nm": 2.6, "1000 T nm": 50.0}}, "longitudinal_mean": {"r²SCAN": {"100 T nm": 1.3, "1000 T nm": 22.0}, "PBEsol": {"100 T nm": 1.4, "1000 T nm": 24.0}, "LAK": {"100 T nm": 1.1, "1000 T nm": 20.0}, "HSE06": {"100 T nm": 1.2, "1000 T nm": 21.0}}, "in_r²SCAN_at_100_T_nm": {"field along x": {"current along x": 1.3, "current along y": 3.1, "current along z": 3.2}, "field along y": {"current along x": 2.4, "current along y": 1.3, "current along z": 3.4}, "field along z": {"current along x": 1.7, "current along y": 2.3, "current along z": 1.2}}}, "Fermi_surface": {"r²SCAN": {"rho_lambda_1e-16_ohm_m2": {"xx": 19.2, "xz": 0.44, "yy": 18.0, "zx": 0.44, "zz": 16.6, "mean": 17.8}, "mean_speed_1e5_m_s": 9.34, "ballistic_conductance_1e15_S_m2": {"(001)": 0.44, "(100)": 0.381, "(010)": 0.392, "(110)": 0.404, "(101)": 0.424, "(011)": 0.437, "(111)": 0.438}}, "PBEsol": {"rho_lambda_1e-16_ohm_m2": {"xx": 18.2, "xz": 0.764, "yy": 17.2, "zx": 0.764, "zz": 15.8, "mean": 17.0}, "mean_speed_1e5_m_s": 8.88, "ballistic_conductance_1e15_S_m2": {"(001)": 0.464, "(100)": 0.401, "(010)": 0.412, "(110)": 0.423, "(101)": 0.441, "(011)": 0.46, "(111)": 0.456}}, "LAK": {"rho_lambda_1e-16_ohm_m2": {"xx": 20.5, "xz": -0.127, "yy": 19.1, "zx": -0.127, "zz": 17.8, "mean": 19.1}, "mean_speed_1e5_m_s": 9.46, "ballistic_conductance_1e15_S_m2": {"(001)": 0.41, "(100)": 0.357, "(010)": 0.367, "(110)": 0.379, "(101)": 0.402, "(011)": 0.408, "(111)": 0.414}}, "HSE06": {"rho_lambda_1e-16_ohm_m2": {"xx": 20.3, "xz": -0.0911, "yy": 18.5, "zx": -0.0911, "zz": 17.4, "mean": 18.7}, "mean_speed_1e5_m_s": 11.2, "ballistic_conductance_1e15_S_m2": {"(001)": 0.419, "(100)": 0.361, "(010)": 0.378, "(110)": 0.389, "(101)": 0.409, "(011)": 0.418, "(111)": 0.423}}}, "at_0_K": {"Hall_coefficient_1e-10_m3_C": {"r²SCAN": {"equal_mean_free_paths": {"xx": 0.297, "xz": -3.75, "yy": -0.238, "zx": -4.29, "zz": 3.06, "mean": 1.04}, "equal_relaxation_times": {"xx": 1.82, "xz": -1.85, "yy": 2.17, "zx": -2.05, "zz": 3.78, "mean": 2.59}}}, "largest_change_of_a_component_with_finer_meshes_and_sheets_in_r²SCAN": {"equal_mean_free_paths": {"1e-10_m3_C": 0.024, "percent_of_the_largest_component": 0.6}, "equal_relaxation_times": {"1e-10_m3_C": 0.005, "percent_of_the_largest_component": 0.1}}}, "copper_calculated_likewise": {"Hall_coefficient_at_295_K_1e-10_m3_C": {"with_the_phonons'_scattering": {"r²SCAN": -0.399, "PBEsol": -0.389, "RPBE": -0.477}, "equal_mean_free_paths": {"r²SCAN": -0.357, "PBEsol": -0.358, "LAK": -0.35, "HSE06": -0.375}, "equal_relaxation_times": {"r²SCAN": -0.452, "PBEsol": -0.453, "LAK": -0.444, "HSE06": -0.472}}, "transverse_magnetoresistance_at_100_T_nm_percent": {"r²SCAN": 0.027, "PBEsol": 0.027, "LAK": 0.027, "HSE06": 0.028}}, "structure_in_r²SCAN": {"conventional_cell": {"lengths_A": [10.5925, 7.4575, 4.9843], "angles_deg": [90.0, 100.87, 90.0]}, "primitive_vectors_A": [[5.2962, -3.7287, 0.0], [5.2962, 3.7287, 0.0], [-0.9396, 0.0, 4.8949]], "fractional_sites": [["Co", 0.0, 0.0, 0.0], ["Zn", 0.0, 0.0, 0.5], ["Zn", 0.2218, 0.2218, 0.8695], ["Zn", 0.7782, 0.7782, 0.1305], ["Zn", 0.3868, 0.3868, 0.5663], ["Zn", 0.6132, 0.6132, 0.4337], ["Zn", 0.7838, 0.3694, 0.8164], ["Zn", 0.6306, 0.2162, 0.1836], ["Zn", 0.2162, 0.6306, 0.1836], ["Zn", 0.3694, 0.7838, 0.8164], ["Zn", 0.9969, 0.3562, 0.2996], ["Zn", 0.6438, 0.0031, 0.7004], ["Zn", 0.0031, 0.6438, 0.7004], ["Zn", 0.3562, 0.9969, 0.2996]]}, "notes_on_the_results": {"doubts": ["In r²SCAN its bands' parts of the mean Hall coefficient for equal paths nearly cancel, so unequal scattering could change even its sign."]}, "run_times": ["r²SCAN relaxation of the crystal, with a search for lower electronic states, in our DFT code (14 atoms): 293 s on 32 vCPUs (AMD EPYC).", "r²SCAN Fermi sheets at 295 K, with their orbits in a magnetic field, in our DFT code, in which at least one calculation stopped for want of memory: 415 s on 16 vCPUs (AMD EPYC).", "r²SCAN Fermi sheets at 295 K, with their orbits in a magnetic field, in our DFT code (14 atoms): 99 s on 16 vCPUs (Intel Xeon).", "r²SCAN Fermi sheets at 0 K, with their orbits in a magnetic field, in our DFT code, 2 runs (14 atoms): 105 to 1,226 s each on 16 vCPUs (Intel Xeon).", "PBEsol Fermi sheets at 295 K, with their orbits in a magnetic field, in our DFT code, in which at least one calculation stopped for want of memory: 1,273 s on 16 vCPUs (Intel Xeon).", "PBEsol Fermi sheets at 295 K, with their orbits in a magnetic field, in our DFT code (14 atoms): 82 s on 16 vCPUs (AMD EPYC).", "LAK Fermi sheets at 295 K, with their orbits in a magnetic field, in our DFT code, in which at least one calculation stopped for want of memory: 394 s on 16 vCPUs (AMD EPYC).", "LAK Fermi sheets at 295 K, with their orbits in a magnetic field, in our DFT code (14 atoms): 58 s on 16 vCPUs (AMD EPYC).", "HSE06 Fermi sheets at 295 K, with their orbits in a magnetic field, in our DFT code, in which at least one calculation stopped for want of memory: 573 s on 16 vCPUs (Intel Xeon).", "HSE06 Fermi sheets at 295 K, with their orbits in a magnetic field, in our DFT code (14 atoms): 190 s on 16 vCPUs (Intel Xeon).", "r²SCAN Fermi sheets at 295 K, for the sum over their triangles, in our DFT code (14 atoms): 1,311 s on 16 vCPUs (Intel Xeon).", "PBEsol Fermi sheets at 295 K, for the sum over their triangles, in our DFT code (14 atoms): 70 s on 16 vCPUs (AMD EPYC).", "LAK Fermi sheets at 295 K, for the sum over their triangles, in our DFT code (14 atoms): 121 s on 16 vCPUs (AMD EPYC).", "HSE06 Fermi sheets at 295 K, for the sum over their triangles, in our DFT code (14 atoms): 212 s on 16 vCPUs (AMD EPYC)."]}